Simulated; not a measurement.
{"formula": "SrMoO4", "space_group": "I4_1/a", "property": "relaxed structure and ground state", "method": {"name": "LAK", "program": "VASP 6.6.1", "in_general": "The crystal is relaxed with density functional theory in VASP, a plane-wave PAW code, using LAK, a meta-GGA functional, with spin. DFT starts from a learned potential's guess (PET-MAD or PET-OMat) where that lies near the starting structure, and from the starting structure too where the guess goes far. A few collinear magnetic orders are tried wherever a moment survives, and the relaxation keeps the starting symmetry unless such an order lowers it. All this is at 0 K, for perfectly ordered crystals, without zero-point energy, spin–orbit coupling, a Hubbard U or long-range dispersion forces. VASP gives the energies, forces and stresses, and our own optimiser moves the atoms and the cell, with the stress corrected for the finite cutoff."}, "structure": {"origin_choice": 2, "cell": {"a": 5.436, "c": 12.073}, "sites": [["Sr", "4a", 0, 0.25, 0.125], ["Mo", "4b", 0, 0.25, 0.625], ["O", "16f", 0.1375, 0.0138, 0.7061]], "relaxed_in": "LAK", "starting_structure": "a measured one from the Crystallography Open Database", "before_relaxation": {"space_group": "I4_1/a", "origin_choice": 2, "cell": {"a": 5.395, "c": 12.026}, "sites": [["Sr", "4a", 0, 0.25, 0.125], ["Mo", "4b", 0, 0.25, 0.625], ["O", "16f", 0.1354, 0.0127, 0.7067]]}}, "values": {"volume_Å3_per_atom": 14.86, "density_g_per_cm3": 4.61, "formation_energy_eV_per_atom": -2.857, "band_gap_eV": 4.19, "least_direct_gap_eV": 4.19, "magnetic_order": "none"}, "measured": ["Measured at an unlisted temperature: a = 5.395 Å and c = 12.026 Å (Bernuy-Lopez et al., Chemistry of Materials, 2007; COD 4001303). The relaxed volume is 1.9% larger. In the measured cell, the relaxed fractional coordinates put every atom within 0.02 Å of its measured place."], "notes_on_the_results": {"notes": ["Relaxed SrMoO₄: space group I4_1/a, 12 atoms in the primitive cell, 14.86 Å³ per atom, 4.61 g/cm³", "Neighbours: Sr has 8 O (4 at 2.60 and 4 at 2.63 Å) [SrO₈ triangular dodecahedron]. Mo has 4 O at 1.78 Å [MoO₄ tetrahedron]. O has 1 Mo at 1.78 Å and 2 Sr at 2.60 and 2.63 Å. The shortest Sr–Mo distance is 3.84 Å.", "Formation energy: −2.857 eV per atom, from fcc Sr (space group Fm-3m), bcc Mo (space group Im-3m) and O₂ molecules.", "Magnetism: no moments survive from a start with parallel spins.", "Band gap (LAK): 4.19 eV, direct, at Γ."]}, "run_times": {"this_calculation": ["VASP, LAK single point, 2 runs (12 atoms): 96 s (32 k-points, spin-polarised, light settings) and 2.5 min (128 k-points) on 4 vCPUs (AMD EPYC).", "The learned potential PET-OMat, finite-difference Hessian to precondition DFT's relaxation (12 atoms): 9 s on 4 vCPUs (AMD EPYC).", "VASP, LAK relaxation (12 atoms, 32 k-points, 3 steps): 3.3 min on 4 vCPUs (AMD EPYC).", "VASP, LAK single point with band energies (12 atoms, 75 k-points, bands at 52 k-points): 6.8 min on 4 vCPUs (AMD EPYC).", "Together these used 58 vCPU-minutes."]}}